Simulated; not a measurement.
{"formula": "Y3Fe2CoNi6", "space_group": "R-3m", "property": "electric field gradients and quadrupole couplings", "method": {"name": "r²SCAN", "program": "our DFT code", "known_error": "In our tests on 74 crystals, none a known magnet or with a U, 83 quadrupole couplings lay typically 10% from the measured ones, but small ones can be far off, and in four salts with nearly degenerate d orbitals Fe's Mössbauer splittings were mostly 1.6 to 3 times too large."}, "notes": ["The gradients are for atoms at rest. Vzz is the tensor's principal value of largest size. A coupling is the size of eQVzz/h, for the isotope's tabulated quadrupole moment Q (Stone, IAEA, INDC(NDS)-0833, 2021). A site's number counts its element's sites in the structure's order.", "The gradient at Ni is less sure than the known error says. In our repeats of gradients over 0.3 × 10²¹ V/m² that passed our other checks, our DFT code's and VASP's sizes differed by over a quarter at 17 of 48 sites of Ni and 12 of 44 of Ir, against 4% of all others.", "The gradients are those of the magnetic state, whose order, uneven filling of the orbitals or slight distortion can give a site a gradient or an asymmetry that the structure's symmetry forbids. Where it makes a site's atoms differ, the largest is given. An NQR line leaves out the hyperfine field of that order, which would split it.", "The remaining notes are on the crystal's structure and ground state.", "r²SCAN puts the magnetic metals Cr, Fe and Co too low in energy beside many of their compounds, so one that has been made can seem unstable, most of all where that element is among its competing phases.", "r²SCAN can give a metal moments that are too large, or that the real one lacks, and can choose the wrong order."], "caution": "Some of these results are doubtful; see the notes after them.", "structure": {"cell": {"a": 5.032, "c": 24.006}, "sites": [["Y", "3a", 0, 0, 0], ["Y", "6c", 0, 0, 0.1388], ["Fe", "6c", 0, 0, 0.3326], ["Co", "3b", 0, 0, 0.5], ["Ni", "18h", 0.166, 0.834, 0.4143]], "relaxed_in": "r²SCAN", "starting_structure": "a calculated one from the Open Quantum Materials Database"}, "values": {"sites": {"Y1": {"Vzz_1e21_V_per_m2": 5.89, "asymmetry": 0.0}, "Y2": {"Vzz_1e21_V_per_m2": 1.27, "asymmetry": 0.0}, "Fe": {"Vzz_1e21_V_per_m2": -6.09, "asymmetry": 0.0}, "Co": {"Vzz_1e21_V_per_m2": 2.91, "asymmetry": 0.0, "Vzz_axis": "along c", "isotope": "59Co", "quadrupole_coupling_size_MHz": 29.6, "highest_NQR_line_MHz": 6.33}, "Ni": {"Vzz_1e21_V_per_m2": -2.0, "asymmetry": 0.26, "isotope": "61Ni", "quadrupole_coupling_size_MHz": 7.81, "highest_NQR_line_MHz": 3.95}}}, "ground_state": {"method": "r²SCAN", "program": "our DFT code", "energy_above_hull_meV_per_atom": 67, "magnetic_order": "ferromagnetic"}, "notes_on_the_results": {"notes": ["By Löwdin's projections, Co's d orbitals hold 7.78 electrons, and dxy + dx²−y² − (dxz + dyz)/2 − dz² is +0.33, with z along the axis of Vzz. These counts move charge from anions to cations, so they compare only between sites with like neighbours, and to about 0.03 electron. A positive imbalance makes Vzz more positive, but uneven p orbitals, which aren't counted, often outweigh it.", "At Y1, Y2, Fe and Ni, a coarser mesh of k-points may change the gradient by up to a quarter, or by 0.04 × 10²¹ V/m² where it is small."]}, "run_times": {"this_property": ["Our DFT code, r²SCAN single point with electric field gradients, with its SCF unconverged (12 atoms, 1,323 k-points, spin-polarised): 14 min on 4 vCPUs (Intel Xeon).", "Our DFT code, r²SCAN single point with electric field gradients, 2 runs (12 atoms, spin-polarised): 3.2 min (500 k-points) and 6.0 min (1,323 k-points) on 4 vCPUs (Intel Xeon).", "Our DFT code, r²SCAN single point (12 atoms, 500 k-points, spin-polarised): 3.7 min on 4 vCPUs (Intel Xeon).", "Together these used 1.8 vCPU-hours."]}}